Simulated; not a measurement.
{"formula": "C7H8O9PbS", "space_group": "P-1", "property": "band gap", "method": {"name": "HSE06, without phonons or spin–orbit coupling, but for the values that name the coupling", "program": "dft"}, "notes": ["HSE06's band edges were sought on its k-mesh, at points where the ground state's bands lie at or near their edges, and where its own levels pointed to a narrower gap. So a place that symmetry doesn't fix is usually taken from those bands, and is only rough.", "The change that spin–orbit coupling makes to the gap is from HSE06 made self-consistent with it.", "Coordinates of k are in the reciprocal axes of the conventional cell."], "structure": {"cell": {"a": 7.459, "b": 7.522, "c": 9.477, "alpha": 78.98, "beta": 78.69, "gamma": 93.51}, "sites": [["Pb", "2i", 0.216, 0.015, 0.1383], ["H", "2i", 0.0635, 0.8609, 0.4892], ["H", "2i", 0.1311, 0.4153, 0.851], ["H", "2i", 0.1415, 0.6825, 0.9676], ["H", "2i", 0.2156, 0.5389, 0.0737], ["H", "2i", 0.3225, 0.5601, 0.3077], ["H", "2i", 0.4414, 0.2771, 0.2386], ["H", "2i", 0.4274, 0.1436, 0.4963], ["H", "2i", 0.5465, 0.3002, 0.0744], ["C", "2i", 0.0129, 0.7275, 0.7302], ["C", "2i", 0.1264, 0.6072, 0.6544], ["C", "2i", 0.1744, 0.4477, 0.7322], ["C", "2i", 0.1823, 0.6465, 0.4989], ["C", "2i", 0.272, 0.3275, 0.6611], ["C", "2i", 0.2797, 0.5277, 0.4265], ["C", "2i", 0.3242, 0.3678, 0.5061], ["O", "2i", 0.0353, 0.3046, 0.1306], ["O", "2i", 0.0404, 0.1362, 0.3479], ["O", "2i", 0.1391, 0.0533, 0.8721], ["O", "2i", 0.1411, 0.7988, 0.4181], ["O", "2i", 0.2345, 0.6679, 0.0284], ["O", "2i", 0.3719, 0.0049, 0.664], ["O", "2i", 0.4224, 0.2859, 0.1385], ["O", "2i", 0.4192, 0.2594, 0.4295], ["O", "2i", 0.4546, 0.1581, 0.851], ["S", "2i", 0.3148, 0.1226, 0.7673]], "relaxed_in": "r²SCAN+rVV10", "starting_structure": "a measured one from the Crystallography Open Database"}, "values": {"band_gap_eV": 4.27, "gap_type": "indirect", "valence_top_at": "near k = (0.39, 0.43, 0.04)", "conduction_bottom_at": "Γ", "least_direct_gap_eV": 4.34, "least_direct_gap_at": "near k = (0.4, −0.41, 0.16)", "band_gap_with_spin_orbit_eV": 4.26, "gap_type_with_spin_orbit": "indirect, but nearly direct", "least_direct_gap_with_spin_orbit_eV": 4.28}, "ground_state": {"method": "r²SCAN+rVV10", "program": "dft", "energy_above_hull_meV_per_atom": 122, "band_gap_eV": 3.46, "band_gap_with_spin_orbit_eV": 3.45, "magnetic_order": "none"}, "notes_on_the_results": {"notes": ["The remaining notes are on the crystal's structure and ground state.", "Its volume ends 5% smaller than in the measured structure from which it began. The calculation leaves out thermal and zero-point expansion."], "on_the_method": {"known_error": "In our tests on crystals other than halides to which it gave 4 to 6 eV, HSE06 missed 14 measured band gaps by 0.4 eV on average, nearly always too narrow, and 28 edges of absorption by as much, either way."}}, "run_times": {"this_property": ["HSE06 single point with band energies, 2 runs (52 atoms): 28 s (8 k-points, bands at 2 k-points) and 63 s (12 k-points, bands at 8 k-points) on 16 vCPUs (AMD EPYC).", "HSE06+SOC single point with band energies (52 atoms, 8 k-points, bands at 2 k-points): 2.7 min on 32 vCPUs (AMD EPYC).", "Together these used 1.8 vCPU-hours."]}}